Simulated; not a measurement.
{"formula": "YbGe2VO7", "space_group": "P1", "property": "effective masses", "method": {"name": "r²SCAN+U without spin–orbit coupling or phonons, as the bare bands' conductivity masses, averaged over each edge's carriers at 300 K", "program": "The DFT code and BoltzTraP2 26.3.1", "known_error": "Our tests don't cover masses that fail their checks, or that are from a gap under 0.1 eV."}, "notes": ["Values are capped at 50 mₑ. A heavier mass is only rough, and the interpolation's noise can make it far too light.", "These masses can depend strongly on the U, and with the same U two codes differed by a quarter in one of our tests. Real carriers in such a crystal may hop as small polarons, which are left out.", "The remaining notes are on the crystal's structure and ground state.", "r²SCAN binds trivalent Yb too weakly, by about 0.6 eV for each Yb atom beyond its usual error, and divalent YbCl₂ by 0.4, in our tests against measurement. It also puts Yb's filled 4f levels too high, which narrows the gap of a compound of divalent Yb or closes it.", "Beside the open 4f shell of trivalent Ce, Eu or Yb, the gap in r²SCAN+U usually opens at the 4f levels, and was 4 to 8 times too narrow in our tests on five oxides.", "r²SCAN+U can choose the wrong magnetic order, or give one to a crystal that really has none.", "With a U, an order of the d orbitals can distort a crystal far more than it really does."], "caution": "Some of these results are doubtful; see the notes after them.", "values": {"electron_mass_mₑ": null, "hole_mass_mₑ": null}, "structure": {"cell": {"a": 4.82, "b": 5.439, "c": 5.451, "alpha": 104.12, "beta": 98.05, "gamma": 95.02}, "sites": [["Yb", "1a", 0, 0, 0], ["Ge", "1a", 0.384, 0.9513, 0.525], ["Ge", "1a", 0.55, 0.5021, 0.067], ["V", "1a", 0.959, 0.3986, 0.6195], ["O", "1a", 0.1695, 0.1571, 0.4104], ["O", "1a", 0.1973, 0.7555, 0.671], ["O", "1a", 0.2366, 0.3159, 0.8995], ["O", "1a", 0.4353, 0.7957, 0.2096], ["O", "1a", 0.7114, 0.1012, 0.6972], ["O", "1a", 0.7395, 0.3565, 0.2734], ["O", "1a", 0.7723, 0.6075, 0.8728]], "relaxed_in": "r²SCAN+U (U = 1 eV on V)", "starting_structure": "a calculated one from the Alexandria database"}, "ground_state": {"method": "r²SCAN+U", "program": "dft", "energy_above_hull_meV_per_atom": 38, "magnetic_order": "antiferromagnetic"}, "notes_on_the_results": {"notes": ["Carrier masses, by BoltzTraP2 on the DFT code's bands in r²SCAN+U without spin–orbit coupling, whose gap is 0.09 eV. They are averaged over the carriers in all of a band edge's valleys at 300 K, with one relaxation time. The figures in these notes are only a guide, and aren't given as values.", "Electrons: 15.3 mₑ at 16° from [110], 80 at 23° from [1−10] and 1100 at 2° from the normal to the ab plane, with a harmonic mean of 38.1. Their density-of-states mass, with all bands and valleys, is 21.9 mₑ. At the edge's own wavevector, the next band of its spin lies 1.43 eV higher. Among the states within 0.1 eV of the edge, that vertical distance falls to about 1.33 eV.", "Holes: 2.78 mₑ at 21° from [110], 9.47 at 18° from a and 400 normal to the ab plane, with a harmonic mean of 6.40. Their density-of-states mass, with all bands and valleys, is 6.62 mₑ. At the edge's own wavevector, the next band of its spin lies 0.55 eV lower. Among the states within 0.1 eV of the edge, that vertical distance falls to about 0.35 eV.", "The magnetic cell is twice as large as the crystal's primitive cell. That folds the bands, so the next band can be the same one, brought from another wavevector.", "With a gap under 0.1 eV the masses are unsure, since a slight error in the levels could close it, or change a light mass greatly.", "The remaining notes are on the crystal's structure and ground state.", "The crystal's relaxation began in space group C2 with 11 atoms in the primitive cell, and didn't keep that symmetry.", "Against the structure on which the magnetic orders were first compared, the lowest one's relaxation strains the crystal by up to 1.9% and shifts atoms by up to 0.17 Å."]}, "run_times": {"this_property": ["r²SCAN+U single point with band energies, 5 runs (22 atoms, 320 k-points, spin-polarised): from 6.6 min (bands at 110 k-points) to 11 min (bands at 320 k-points) on 32 vCPUs (AMD EPYC), summing to 45 min.", "r²SCAN+U single point with band energies, with its SCF unconverged, 4 runs (22 atoms, 320 k-points, spin-polarised): from 8.8 min (bands at 320 k-points) to 31 min (bands at 198 k-points) on 16 vCPUs (Intel Xeon), summing to 65 min.", "BoltzTraP2, band interpolation and Boltzmann transport (22 atoms, 6 bands, 268 irreducible k-points): 5 s on 4 vCPUs (AMD EPYC).", "Together these used 41 vCPU-hours."]}}